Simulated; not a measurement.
{"formula": "Ca2LaAg2", "space_group": "P4/mbm", "property": "Bader charges", "method": {"name": "r²SCAN, with Bader's analysis of the density", "program": "our DFT code", "known_error": "In our tests on over 100 crystals, our DFT code's and VASP's mean charges of an element differed by 0.01 e in the median, and by about 0.3 e at most, in perchlorates, where our DFT code's match a calculation with all the electrons."}, "notes": ["A Bader charge is not an oxidation state: in a salt it's usually smaller, and in an alloy it also counts how the atoms share the space.", "Our own script averages the atoms' charges, and gives any maximum of the density on a bond between two like atoms of a non-metal or metalloid to those atoms.", "Electrons between the atoms, as in an electride, count as an atom's unless the density has a maximum there."], "structure": {"cell": {"a": 8.009, "c": 4.586}, "sites": [["Ca", "4g", 0.1653, 0.6653, 0], ["La", "2b", 0, 0, 0.5], ["Ag", "4h", 0.376, 0.876, 0.5]], "relaxed_in": "r²SCAN", "starting_structure": "a calculated one from the Alexandria database"}, "values": {"mean_charges_e": {"Ca": 1.3, "La": 0.54, "Ag": -1.57}, "mean_basin_volumes_Å3": {"Ca": 16.8, "La": 37.3, "Ag": 38.1}}, "ground_state": {"method": "r²SCAN", "program": "our DFT code", "energy_above_hull_meV_per_atom": 36, "magnetic_order": "none"}, "run_times": {"this_property": ["Our DFT code, r²SCAN single point with Bader charges (10 atoms, 300 k-points): 25 s on 4 vCPUs (AMD EPYC)."]}}